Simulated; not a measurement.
{"series": "The hops that limit the travel of guests between the sites in zinc-blende CdTe, at the charge +3", "what_changes": "the guest", "about": "These values are gathered from the members' own records, and the series may have further members that aren't given here. A pair of members is compared in the methods that have both. The methods disagree on it if two put it in opposite orders, each by more than any stated margin, and it's otherwise too close to tell if one is within that margin. Signs are counted likewise. A percentage is null where the mean size is within the margin. Agreement between methods doesn't show that they're right.", "quantities": [{"quantity": "the migration volume, in Å³", "methods_and_checks": ["Plane-wave PAW DFT, from supercells' stresses, with each method on its own lattice. This kind missed its check against measurements. The main methods missed five measured migration volumes, all small, by 93% of their mean size on average. Only one was in a host with a gap, germanium, where r²SCAN has the right sign but over twice the size. No saddle's anisotropy was checked. A migration volume can depend on the supercell's size, mostly in oxides and Ge. In r²SCAN a larger supercell changed 13 of 77 migration volumes by over 10% and 0.5 Å³, with a median of 19% among those. Ten of them were among the 32 in oxides, and two among the five in Ge."], "members": [{"member": "an interstitial B", "note": "The atom that moves most is Cd.", "r²SCAN": -20.0, "HSE06": -21.4, "DD-r²SCAN": -20.1}, {"member": "an interstitial Sb", "note": "In its lowest form the added Sb has taken a site of Cd, and the atom between the sites is the Cd that it ousted.", "r²SCAN": -10.7, "HSE06": -10.7, "PBEsol": -12.3}], "agreement": {"margin": 0.7, "all methods": {"on_each_member's_sign": {"agree": 2, "disagree": 0}, "on_each_pair's_order": {"agree": 1, "disagree": 0}}, "HSE06 against r²SCAN": {"on_each_member's_sign": {"agree": 2, "disagree": 0}, "on_each_pair's_order": {"agree": 1, "disagree": 0}, "mean_difference": -0.7, "mean_absolute_difference_as_percent_of_the_mean_size": 4.6, "mean_absolute_difference_in_changes_between_members_as_percent_of_their_mean_size": 15.1}}}]}